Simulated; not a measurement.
{"material": "amorphous SiO₂/largely crystalline HfO₂ with an oxide layer of 50% Pb and 50% Ti", "family": "dipole layers between amorphous silica and largely crystalline hafnia", "design": {"dopant": "Ti", "codopant": "Pb", "share": 50}, "added_cations_1e14_per_cm2": {"Pb": 3.63, "Ti": 3.63}, "method": "Learned potentials made this structure. NEP89 quenched the two films, and PET-MAD relaxed them, and then, with every mass set to 25 u, melted the middle of the stack at 5000 K, held it at 3200 K for 4.5 ps, cooled it to 1400 K in 9 ps and then to 100 K, and relaxed it. r²SCAN at 500 eV (PAW, Γ point, dipole correction) then relaxed it for up to 12 steps, towards 0.12 eV/Å. Atoms tagged 0 stayed where the potentials put them, and those tagged 2 moved as one body. The undoped stacks' and crystalline oxides' values were calculated beforehand in the DFT code, with the same PAW files. A threshold shift is the vacuum step of a blank, which is the same stack with a layer of HfO₂, less this stack's.", "check_against_measurements": "This method missed its check: for six elements, differences between mean shifts were 0.32 V off, where 0.25 was allowed and predicting no change gives 0.44. That supports a large change's direction, and not its size. The other quantities are unchecked. No measured shift was compared for Pb. Measured with Ti alone, in other stacks: about +0.25 V for 1 nm of its oxide (Maeng et al., Applied Physics Letters 96, 082905, 2010).", "limits": "There is no silicon channel, gate metal or fixed charge, and the layer was put at the interface by hand. The potentials have no explicit long-range electrostatics. PET-MAD's energies favour large dipoles more than r²SCAN's do, so it probably exaggerates differences between layers. The slab's free faces can set its gap. The melt's height is fixed by an assumed volume for each oxide, which the added thickness mostly repeats.", "note": "This is one small glass. Its step scatters from glass to glass by 0.6 to 1.2 V, depending on the layer, so only the mean of many is a prediction. A state's shares are as the DFT code divides it among the atoms, and another division would give other shares.", "zero_of_the_shifts": "The blank only adds HfO₂ to HfO₂, which should shift nothing, yet its vacuum step lies 0.26 ± 0.05 V from that of the stack with no layer, for an unknown cause. So the zero of these shifts is unsure by about that much, and those from the blank were mostly more negative than the measured ones.", "threshold_shift_of_all_cells_V": {"mean": -0.456, "standard_error": 0.061, "cells": 127, "mean_from_the_stack_with_no_layer": -0.196}, "r2SCAN": {"vacuum_step_hafnia_less_silica_eV": -1.841, "slab_gap_eV": 2.957, "highest_filled_state_shares": {"O": 0.76, "Si": 0.02, "Hf": 0.01, "Ti": 0.01, "Pb": 0.2}, "lowest_empty_state_shares": {"O": 0.19, "Si": 0.0, "Hf": 0.04, "Ti": 0.76, "Pb": 0.0}, "threshold_shift_V": -0.103, "largest_force_left_eV_per_angstrom": 0.192, "dopants": {"Pb": {"effective_coordination_number": 3.75, "oxygen_bond_angstrom": 2.398, "share_of_its_oxygens_on_Si": 0.4, "share_of_its_oxygens_on_Hf": 0.67}, "Ti": {"effective_coordination_number": 4.73, "oxygen_bond_angstrom": 1.89, "share_of_its_oxygens_on_Si": 0.35, "share_of_its_oxygens_on_Hf": 0.6}}, "Si_O_Si_bridges": 42, "oxygens_on_one_Si": 12, "O_O_bonds": 0}, "structure_from_the_learned_potentials": {"cell_angstrom": [10.5, 10.5, 29.0], "elements": "O O O O O Si Si O Si Si Si Si O O O O O O Si O O O Si O Si Si O Si Si O O O O O O Si O O O O Si O O O O Si Si Si O O O Si Si Si O O O O O O O Si O O O Si O O Si Si O O Hf Hf O Hf Hf O Hf O O O O O Hf O O O O Hf O O Hf Hf Hf Hf Hf O Hf O O Hf Hf O O O O O O O O Hf O O Hf O Hf O O O O O Hf O O Hf O O O O O Hf O O O O Hf O Hf O O O Hf O O O Ti Ti O Pb O Ti Pb O O O O O O O O Pb Ti Pb", "tags": "11100010101011010011110001001100010111001110101101010011110111000111000021212112221112111112212111112221211122222222222121111112212221112112122211111111111111111111", "positions_angstrom": [[7.279, 0.791, 9.51], [1.068, 8.021, 9.234], [8.446, 10.482, 13.08], [3.056, 2.138, 5.144], [9.836, 2.84, 7.437], [6.588, 8.017, 8.394], [0.761, 7.286, 12.528], [6.633, 6.939, 7.19], [2.669, 8.235, 9.11], [5.746, 5.693, 6.702], [8.057, 4.028, 12.259], [9.728, 3.36, 5.883], [9.126, 9.82, 10.458], [3.765, 1.931, 13.381], [7.892, 8.933, 8.239], [1.991, 10.433, 11.168], [4.562, 0.267, 6.312], [6.863, 2.815, 7.377], [7.876, 6.895, 10.737], [2.07, 2.595, 11.524], [7.6, 2.794, 11.294], [6.574, 7.197, 9.797], [1.737, 2.535, 5.978], [1.404, 1.349, 7.054], [3.181, 6.99, 6.557], [0.249, 6.669, 9.619], [0.522, 5.616, 8.386], [4.098, 9.515, 7.178], [8.878, 9.321, 12.01], [4.038, 9.846, 12.708], [2.936, 9.624, 8.33], [5.341, 8.984, 8.068], [10.031, 4.957, 6.008], [10.192, 8.49, 12.464], [1.696, 6.51, 6.156], [1.162, 1.343, 11.031], [3.413, 8.33, 10.538], [9.714, 4.458, 15.586], [3.284, 7.019, 8.192], [5.412, 4.876, 8.063], [4.818, 0.744, 12.97], [0.664, 1.626, 9.515], [7.91, 5.426, 11.419], [1.871, 3.975, 6.747], [3.745, 4.449, 12.531], [6.883, 3.196, 5.782], [2.874, 9.224, 11.789], [2.824, 3.2, 12.836], [3.531, 8.483, 6.056], [10.389, 1.206, 11.973], [0.426, 2.668, 5.022], [0.329, 0.113, 15.807], [5.512, 3.273, 8.177], [0.095, 1.511, 8.01], [9.164, 6.935, 9.744], [7.795, 8.079, 11.86], [0.737, 6.353, 11.164], [2.165, 8.091, 12.722], [6.562, 4.777, 5.653], [5.666, 1.052, 11.635], [9.034, 7.072, 19.592], [8.448, 10.242, 9.042], [9.449, 0.382, 7.912], [4.343, 6.039, 5.977], [8.344, 2.953, 5.175], [6.557, 1.824, 10.538], [5.55, 2.763, 9.687], [7.471, 9.867, 18.607], [0.892, 5.282, 6.848], [4.426, 1.811, 5.935], [4.299, 2.592, 7.358], [5.72, 2.302, 5.087], [7.38, 1.774, 23.548], [0.208, 3.077, 19.781], [2.127, 0.631, 23.967], [0.252, 7.956, 19.93], [3.879, 1.781, 23.547], [5.45, 9.426, 20.176], [9.38, 0.12, 18.664], [2.124, 5.884, 23.975], [0.376, 3.034, 21.968], [9.127, 8.324, 23.916], [5.622, 6.891, 20.11], [1.864, 6.754, 19.63], [4.085, 2.851, 19.871], [5.632, 0.63, 23.97], [5.876, 1.78, 19.683], [5.753, 9.478, 16.638], [0.414, 9.181, 18.358], [7.403, 3.182, 19.7], [5.707, 0.564, 14.284], [0.374, 5.559, 22.16], [3.874, 7.034, 23.545], [7.196, 0.296, 15.552], [9.127, 9.692, 22.438], [5.606, 5.586, 18.548], [7.336, 8.136, 19.765], [5.625, 4.287, 20.279], [7.554, 4.133, 15.564], [1.84, 5.643, 16.342], [9.124, 5.882, 23.978], [0.376, 1.777, 23.548], [5.628, 9.695, 22.442], [3.99, 4.092, 18.254], [5.626, 5.886, 23.974], [2.158, 9.364, 20.308], [9.215, 9.498, 20.38], [0.23, 1.252, 14.66], [7.379, 0.309, 22.15], [5.626, 3.072, 23.922], [9.128, 3.069, 23.93], [2.126, 9.698, 22.438], [2.124, 8.325, 23.911], [0.376, 8.285, 21.958], [7.377, 7.031, 23.547], [0.376, 0.312, 22.152], [9.126, 4.441, 22.455], [7.386, 3.032, 21.969], [5.623, 8.327, 23.917], [3.522, 1.247, 18.791], [3.878, 8.286, 21.959], [7.116, 4.255, 18.022], [2.243, 5.225, 18.312], [3.897, 6.677, 18.149], [6.232, 1.434, 16.982], [5.464, 0.086, 18.359], [0.758, 1.134, 19.36], [7.382, 8.281, 21.96], [3.876, 5.558, 22.162], [8.057, 2.079, 14.9], [3.88, 0.312, 22.154], [5.627, 4.446, 22.452], [2.129, 3.072, 23.922], [8.906, 1.995, 19.121], [9.1, 4.183, 20.386], [3.635, 9.329, 18.227], [0.375, 7.033, 23.544], [4.962, 7.197, 15.332], [3.813, 8.034, 19.802], [9.126, 0.626, 23.968], [6.745, 7.214, 17.925], [7.379, 5.558, 22.161], [2.124, 4.445, 22.451], [3.879, 3.034, 21.965], [1.809, 3.584, 14.081], [7.491, 6.156, 15.571], [2.051, 0.017, 18.573], [6.513, 7.714, 16.099], [9.367, 0.233, 16.631], [9.669, 7.51, 15.931], [1.596, 0.442, 16.827], [9.442, 1.672, 13.46], [5.281, 5.757, 13.381], [5.552, 4.189, 15.62], [2.203, 3.904, 20.238], [0.537, 9.134, 15.247], [9.447, 3.506, 12.888], [7.089, 4.255, 13.536], [7.839, 8.814, 15.35], [0.605, 4.124, 18.22], [0.512, 6.351, 13.838], [4.312, 2.488, 15.967], [0.799, 4.857, 14.955], [3.094, 8.08, 16.092]]}, "structure_after_r2SCAN": {"cell_angstrom": [10.5, 10.5, 29.0], "elements": "O O O O O Si Si O Si Si Si Si O O O O O O Si O O O Si O Si Si O Si Si O O O O O O Si O O O O Si O O O O Si Si Si O O O Si Si Si O O O O O O O Si O O O Si O O Si Si O O Hf Hf O Hf Hf O Hf O O O O O Hf O O O O Hf O O Hf Hf Hf Hf Hf O Hf O O Hf Hf O O O O O O O O Hf O O Hf O Hf O O O O O Hf O O Hf O O O O O Hf O O O O Hf O Hf O O O Hf O O O Ti Ti O Pb O Ti Pb O O O O O O O O Pb Ti Pb", "tags": "11100010101011010011110001001100010111001110101101010011110111000111000021212112221112111112212111112221211122222222222121111112212221112112122211111111111111111111", "positions_angstrom": [[7.264, 0.785, 9.395], [1.051, 8.016, 9.246], [8.515, 10.352, 13.078], [3.056, 2.138, 5.144], [9.836, 2.84, 7.437], [6.588, 8.017, 8.394], [0.777, 7.148, 12.484], [6.633, 6.939, 7.19], [2.651, 8.232, 9.094], [5.746, 5.693, 6.702], [7.88, 3.923, 12.251], [9.728, 3.36, 5.883], [9.084, 9.811, 10.458], [3.894, 1.926, 13.211], [7.892, 8.933, 8.239], [1.85, 10.324, 11.231], [4.562, 0.267, 6.312], [6.863, 2.815, 7.377], [7.861, 6.81, 10.719], [2.168, 2.486, 11.398], [7.607, 2.656, 11.262], [6.574, 7.172, 9.783], [1.737, 2.535, 5.978], [1.404, 1.349, 7.054], [3.181, 6.99, 6.557], [0.259, 6.641, 9.616], [0.522, 5.616, 8.386], [4.098, 9.515, 7.178], [8.897, 9.203, 11.97], [3.972, 9.792, 12.689], [2.936, 9.624, 8.33], [5.341, 8.984, 8.068], [10.031, 4.957, 6.008], [10.23, 8.358, 12.31], [1.696, 6.51, 6.156], [1.153, 1.293, 10.996], [3.402, 8.316, 10.518], [9.745, 4.215, 15.59], [3.284, 7.019, 8.192], [5.412, 4.876, 8.063], [4.839, 0.654, 12.83], [0.699, 1.574, 9.482], [7.819, 5.326, 11.385], [1.871, 3.975, 6.747], [3.53, 4.509, 12.595], [6.883, 3.196, 5.782], [2.814, 9.146, 11.787], [2.816, 3.102, 12.753], [3.531, 8.483, 6.056], [10.319, 1.365, 11.863], [0.426, 2.668, 5.022], [0.414, -0.263, 15.527], [5.512, 3.273, 8.177], [0.095, 1.511, 8.01], [9.17, 6.871, 9.771], [7.796, 7.983, 11.854], [0.797, 6.237, 11.11], [2.193, 7.936, 12.695], [6.562, 4.777, 5.653], [5.642, 0.865, 11.452], [9.098, 6.51, 19.156], [8.449, 10.235, 9.021], [9.449, 0.382, 7.912], [4.343, 6.039, 5.977], [8.344, 2.953, 5.175], [6.541, 1.753, 10.459], [5.545, 2.778, 9.695], [7.544, 9.281, 18.231], [0.892, 5.282, 6.848], [4.426, 1.811, 5.935], [4.299, 2.592, 7.358], [5.72, 2.302, 5.087], [7.446, 1.156, 23.184], [0.294, 2.48, 19.427], [2.193, 0.013, 23.603], [0.306, 7.388, 19.56], [3.946, 1.163, 23.184], [5.529, 8.833, 19.822], [9.442, -0.446, 18.356], [2.19, 5.266, 23.611], [0.443, 2.416, 21.605], [9.193, 7.706, 23.553], [5.705, 6.3, 19.664], [1.929, 6.184, 19.312], [4.176, 2.259, 19.547], [5.698, 0.012, 23.607], [5.948, 1.201, 19.382], [5.786, 9.09, 16.229], [0.491, 8.628, 17.991], [7.5, 2.634, 19.371], [5.8, 0.467, 14.083], [0.441, 4.941, 21.797], [3.941, 6.416, 23.181], [7.282, -0.041, 15.293], [9.194, 9.074, 22.074], [5.687, 4.931, 17.986], [7.365, 7.513, 19.354], [5.691, 3.703, 19.873], [7.66, 3.941, 15.356], [1.863, 5.284, 16.105], [9.191, 5.264, 23.614], [0.443, 1.159, 23.184], [5.695, 9.077, 22.078], [3.998, 3.475, 17.927], [5.693, 5.268, 23.61], [2.226, 8.781, 19.947], [9.294, 8.9, 20.028], [0.288, 0.979, 14.489], [7.446, -0.309, 21.786], [5.693, 2.454, 23.558], [9.194, 2.451, 23.566], [2.192, 9.08, 22.075], [2.19, 7.707, 23.547], [0.442, 7.667, 21.594], [7.444, 6.413, 23.183], [0.442, -0.306, 21.788], [9.193, 3.823, 22.092], [7.453, 2.414, 21.605], [5.69, 7.709, 23.553], [3.614, 0.66, 18.475], [3.944, 7.668, 21.595], [7.428, 3.799, 17.759], [2.297, 4.655, 18.019], [3.939, 6.075, 17.764], [6.301, 1.002, 16.783], [5.525, -0.462, 18.052], [0.837, 0.544, 19.058], [7.448, 7.663, 21.597], [3.942, 4.94, 21.798], [8.08, 1.882, 14.811], [3.947, -0.306, 21.791], [5.693, 3.828, 22.089], [2.195, 2.454, 23.558], [8.979, 1.398, 18.852], [9.203, 3.609, 20.037], [3.709, 8.734, 17.872], [0.442, 6.415, 23.18], [5.041, 6.837, 14.75], [3.908, 7.406, 19.42], [9.192, 0.008, 23.604], [6.719, 6.719, 17.456], [7.445, 4.94, 21.797], [2.19, 3.827, 22.087], [3.945, 2.416, 21.602], [1.689, 3.254, 13.934], [7.696, 5.923, 15.099], [2.137, -0.562, 18.261], [6.55, 7.348, 15.665], [9.439, -0.198, 16.335], [9.696, 7.232, 15.758], [1.688, -0.012, 16.541], [9.449, 1.578, 13.436], [5.219, 5.845, 12.672], [5.71, 4.127, 15.986], [2.263, 3.347, 19.919], [0.601, 8.786, 14.905], [9.233, 3.529, 13.042], [6.721, 4.044, 13.391], [7.883, 8.496, 15.012], [0.748, 3.452, 17.829], [0.486, 6.157, 13.738], [4.511, 2.221, 15.822], [0.75, 4.583, 14.784], [3.109, 7.524, 15.721]]}, "run_times": ["melt and quench of 2 cells with the learned potential PET-MAD, 64 runs (164 atoms): 3,334 to 6,077 s each on 4 vCPUs (AMD EPYC).", "r²SCAN relaxation, 127 runs (164 atoms): 115 to 1,108 s each on 16 vCPUs (AMD EPYC, Intel Xeon).", "HSE06 single point, 4 runs (164 atoms): 477 to 693 s each on 16 vCPUs (AMD EPYC)."]}